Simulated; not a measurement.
{"material": "amorphous Sn₄₉In₃₄Mg₁₇ oxide", "nominal_atomic_percent": {"In": 12.78, "Mg": 6.39, "O": 62.41, "Sn": 18.42}, "how_its_cells_were_made": "The learned potential PET-MAD-S 1.6 cooled 6 melts of about 97 atoms (starting temperature 3500 to 3800 K) at 77 to 240 K/ps, with its pressure corrected to DFT's, to 45% of their starting temperature, and then to 300 K in a few ps. VASP, in r²SCAN+rVV10 without spin, then relaxed each glass's atoms and volume at 0 K. Springs kept the hot anions from pairing. So fast a quench leaves more disorder than a real glass has, and the composition may really crystallise or unmix.", "cell": "Number 5 of 6. One cell's values scatter about the glass's.", "atoms_in_the_cell": {"In": 12, "Mg": 6, "O": 60, "Sn": 18}, "structure": {"method": "A learned potential's quench, last relaxed in r²SCAN+rVV10 by our DFT code.", "cubic_cell_side_angstrom": 10.733, "positions_angstrom": {"In": [[8.91, 7.17, 0.37], [7.95, 8.33, 7.75], [6.28, 8.74, 2.74], [9.9, 1.63, 3.76], [3.59, 7.18, 2.28], [1.07, 9.11, 0.17], [0.3, 6.44, 8.07], [5.11, 8.52, 5.63], [6.75, 2.09, 9.66], [0.48, 3.21, 6.32], [10.07, 0.44, 8.05], [6.3, 1.85, 2.62]], "Mg": [[7.2, 9.75, 0.06], [2.98, 10.21, 3.09], [8.92, 6.07, 5.81], [3.51, 2.7, 8.35], [3.07, 6.02, 5.58], [9.58, 9.33, 2.44]], "O": [[10.17, 3.77, 4.16], [0.03, 0.13, 10.02], [2.24, 3.44, 2.97], [5.88, 8.74, 7.63], [3.44, 1.86, 10.17], [5.54, 6.08, 10.08], [10.55, 8.05, 1.33], [10.63, 2.49, 8.16], [2.63, 2.15, 6.58], [4.12, 4.68, 4.41], [10.56, 5.14, 1.88], [2.3, 6.56, 3.71], [10.46, 6.47, 4.46], [8.09, 0.81, 0.01], [6.14, 0.16, 6.1], [5.85, 0.17, 9.71], [9.42, 3.24, 10.38], [7.93, 5.47, 1.16], [9.94, 4.8, 7.02], [2.76, 1.06, 4.15], [5.36, 9.37, 0.95], [8.79, 2.54, 2.18], [2.51, 10.1, 1.21], [3.44, 10.06, 9.08], [1.02, 2.73, 0.66], [2.74, 7.26, 0.45], [7.08, 0.01, 3.18], [4.31, 8.76, 3.6], [6.05, 2.94, 0.68], [8.63, 10.16, 7.01], [4.25, 1.29, 1.92], [6.43, 4.18, 6.23], [9.79, 7.63, 6.78], [1.62, 9.46, 4.47], [3.6, 9.82, 6.5], [6.58, 3.96, 2.93], [1.01, 10.04, 7.23], [8.15, 1.64, 5.01], [1.62, 5.05, 9.4], [7.92, 5.68, 4.22], [7.0, 8.49, 4.79], [5.29, 2.22, 4.59], [3.8, 4.62, 0.81], [1.84, 4.42, 5.42], [1.0, 8.09, 9.12], [3.67, 7.16, 8.28], [5.22, 1.88, 7.81], [8.3, 8.54, 9.7], [1.71, 7.3, 6.5], [0.19, 1.3, 5.52], [5.54, 6.39, 2.52], [7.53, 6.34, 7.33], [5.04, 6.47, 5.89], [7.1, 4.19, 9.07], [10.41, 0.38, 2.17], [4.15, 4.56, 8.33], [9.6, 9.49, 4.38], [7.98, 2.08, 7.81], [7.96, 8.61, 1.61], [9.77, 5.72, 9.65]], "Sn": [[8.67, 4.47, 2.77], [2.47, 8.69, 7.92], [3.37, 2.89, 4.67], [4.12, 0.0, 0.19], [7.87, 10.31, 5.1], [1.94, 0.29, 5.76], [5.97, 4.93, 0.99], [0.27, 8.22, 5.24], [0.25, 4.48, 0.03], [5.1, 10.55, 7.87], [9.89, 1.45, 0.57], [5.9, 5.42, 7.91], [8.96, 3.78, 8.46], [3.47, 5.94, 9.84], [6.56, 2.17, 6.21], [5.98, 5.25, 4.45], [0.98, 5.08, 3.61], [3.01, 2.78, 1.18]]}}, "density": {"method": "The volume that VASP's r²SCAN+rVV10 gave after the learned potential's quench.", "known_error": "It was 4% from the measured density (root mean square) in 45 oxide glasses and dense films.", "g_per_cm3": 6.2}, "thermal_conductivity": {"method": "Calculated by the harmonic theory of Allen and Feldman, in r²SCAN+rVV10 without spin, by our plane-wave PAW DFT code. That relaxed the cell's atoms again at its volume, to 0.003 eV/Å, and found its force constants by perturbation theory, at 500 eV and Γ. They were interpolated to 4×4×4 wavevectors, with the long-ranged forces of the Born charges. A mode's diffusivity sums its couplings to the others by the heat flux, and we gave that sum's delta function a Gaussian's standard deviation of 1.2 meV, which is four spacings of the lower half of the modes. The modes have Bose–Einstein statistics, and the structure is frozen at every temperature. Anharmonicity, the long free paths of sound waves, any electrons' heat and a film's interfaces are left out.", "known_error": "It usually reads low, and it failed its check on films. For about 55 bulk oxide glasses at room temperature, it gave a median 0.8 of the measured value, and 0.65 to 1.1 for eight in ten. About a quarter of those were measured as diffusivities, which we multiplied by our own heat capacities. For 19 oxide and nitride films the median was 0.8 too, but that range was 0.5 to 1.6, and it predicted the changes between one laboratory's films no better than assuming none. In–Zn and In–Ga–Zn oxides read 0.45 to 0.75, and no oxide of Hf or Zr could be checked. Other temperatures are nearly unchecked, and the cold values can be much lower still, as Si₃N₄'s was at 100 K.", "at_300_k_w_per_m_k": 0.769, "along_x_y_and_z_at_300_k_w_per_m_k": [0.759, 0.743, 0.805], "by_temperature_w_per_m_k": {"100 K": 0.41, "150 K": 0.549, "200 K": 0.649, "250 K": 0.72, "300 K": 0.769, "400 K": 0.83, "500 K": 0.863, "600 K": 0.883}}, "dielectric_response": {"method": "Perturbation theory in r²SCAN+rVV10 by our DFT code, on a shifted 2×2×2 mesh, with the ions' part from the harmonic modes at Γ. One soft mode can dominate that part in a cell.", "known_error": "These weren't themselves checked against measurements. In 356 oxide cells both constants were a median 2% above those of a method in VASP, whose static constant erred by about 25% against measured oxides. That one was 1.6 to 1.8 times too high for five of nine films with much La or Zr, and only 0.4 to 0.6 of the four highest measured constants, those of Nb₂O₅, SrTa₂O₆, LaLuO₃ and a bismuth borate.", "electronic_dielectric_constant": 4.12, "static_dielectric_constant": 14.8, "mean_born_charges_e": {"In": 3.26, "Mg": 2.11, "O": -2.06, "Sn": 3.98}}, "notes_on_the_results": {"remarks": ["1 of the 6 melts showed Bragg peaks at first, and ended amorphous only when cooled again, faster."]}, "run_times": ["r²SCAN+rVV10 relaxation, perturbation theory with a field and Allen–Feldman sums in our DFT code (96 atoms): 594 s on 16 vCPUs (AMD EPYC)."]}